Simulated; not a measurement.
{"formula": "Ti3Sn", "space_group": "Cmcm", "property": "phonon-limited electrical resistivity", "method": {"name": "An attempt at harmonic phonons and their coupling to the electrons by linear response in r²SCAN, without spin–orbit coupling, and then at the Boltzmann equation, whose result our own script scales to the converged plasma energy", "program": "dft", "known_error": "In our tests it gave 0.35 to 1.6 times the measured resistivities of 37 compounds, and typically 0.85 times."}, "notes": ["Spin fluctuations are left out, and if they are strong here they would add to the resistivity.", "The remaining notes are on the crystal's structure and ground state.", "r²SCAN can give a metal moments that are too large, or that the real one lacks, and can choose the wrong order."], "caution": "Some of these results are doubtful; see the notes after them.", "structure": {"cell": {"a": 5.736, "b": 10.629, "c": 4.739}, "sites": [["Ti", "4c", 0, 0.1826, 0.25], ["Ti", "8g", 0.2365, 0.9283, 0.25], ["Sn", "4c", 0, 0.6667, 0.25]], "relaxed_in": "r²SCAN", "starting_structure": "a calculated one from the Materials Project"}, "values": {"resistivity_300K_microohm_cm": null}, "ground_state": {"method": "r²SCAN", "program": "dft", "energy_above_hull_meV_per_atom": 5, "magnetic_order": "antiferromagnetic"}, "notes_on_the_results": {"notes": ["No value is given. The ground state has moments, which a run in PBEsol didn't keep, and this calculation is of the crystal without them.", "The run's numbers follow all the same. They may be far off.", "The DFT code relaxed the crystal again in r²SCAN, where its volume is 1.4% smaller. Linear response gave its harmonic phonons and their coupling to the electrons, on a mesh that stands for a supercell 11 Å wide. The electrons' smearing of 0.4 eV, with which the phonons were calculated, can hide a weak charge-density wave. For the sums over the Fermi surface, the phonons and their coupling were interpolated onto a much denser mesh.", "By the Boltzmann equation, phonons give a perfect crystal 92.2 μΩ cm at 300 K, as the inverse of its mean conductivity. It is 126 along a, 115 along b and 62.9 along c.", "Carriers, in r²SCAN: a plasma energy of 2.40 eV, 0.86 states per eV per atom at the Fermi level, and a root mean square speed of 0.21 × 10⁶ m/s. The plasma energy is a root mean square over directions. It is 1.99 along a, 2.19 along b and 2.92 along c.", "Scattering: λ = 0.49, and λ_tr = 0.49 with each collision counted by how much it turns the current. Half of λ_tr comes from phonons under 22.4 meV. The lifetime, by Drude's formula, is 9.22 fs.", "In μΩ cm, the resistivity is 1207 λ_tr over the square of the plasma energy in eV, times 0.94 for how fully 300 K excites the phonons, and times 0.96 for the rest: the current favours the states that scatter least, and the bands change within kT of the Fermi level. With only the temperature and the phonons' excitation changed, as in Ziman's formula, it rises by 0.374% per K at 300 K, and falls to 12 μΩ cm at 77 K, where that formula errs high. Half of the resistivity at 77 K comes from phonons under 16.6 meV.", "The mean free path, weighted by the current, is 2.39 nm. That is so short that a real crystal's resistivity would begin to saturate, below this value. A square wire 8 nm wide along c, the best of three directions at right angles, would have 76.1 μΩ cm, if its walls scatter every electron diffusely. Wires in other directions may differ: in our two tests on cubic metals, they gave up to 7% more in NiAl, and about twice as much in ReO₃.", "By Drude's formula, the resistivity is scaled from the plasma energy on the Fermi surface's mesh to the converged one. The mean free path isn't scaled, and its change with the mesh isn't given. With an eighth of the points on the mesh for the Fermi surface, the resistivity comes out 1% higher, and changes by up to 4% along single directions, and the wire's differs by 7%. The full mesh's density of states is within 3% of the converged one. The phonons' own mesh wasn't refined. At q = (0.5, 0.5, 0) and q = (0.5, 0.5, 0.5) in the reciprocal axes of the cell that is given, where a distortion would double the primitive cell, the phonons are merely interpolated, so an instability there could be missed.", "The remaining notes are on the crystal's structure and ground state.", "The crystal lies 5 meV per atom above another structure of this formula, one built by analogy in space group Pm-3n.", "In its magnetic order, a distortion strains the crystal by up to 0.9% and shifts atoms by up to 0.08 Å, which is averaged out in the structure that is given."]}, "run_times": {"this_property": ["r²SCAN single point, 2 runs (8 atoms): 7 s (72 k-points) and 21 s (720 k-points) on 4 vCPUs (AMD EPYC).", "r²SCAN relaxation (8 atoms, 256 k-points, 6 steps): 10 s on 16 vCPUs (AMD EPYC).", "r²SCAN DFPT electron–phonon coupling with its ground state, Boltzmann resistivity and Eliashberg equations (8 atoms, 216 k-points, 8-point q-mesh, 4,096-point fine k- and q-mesh): 37 min on 60 vCPUs (AMD EPYC).", "Together these used 38 vCPU-hours."]}}